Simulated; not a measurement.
{"formula": "ZrRu", "space_group": "Pm-3m", "property": "relaxed structure and ground state", "method": {"name": "r²SCAN0", "program": "dft", "in_general": "The crystal is relaxed with density functional theory in a plane-wave PAW code, using r²SCAN0, a hybrid of r²SCAN with a quarter of exact exchange, with spin. DFT starts from a learned potential's guess (PET-MAD or PET-OMat) where that lies near the starting structure, and from the starting structure too where the guess goes far. A few collinear magnetic orders are tried wherever a moment survives, and the relaxation keeps the starting symmetry unless such an order lowers it. All this is at 0 K, for perfectly ordered crystals, without zero-point energy, spin–orbit coupling, a Hubbard U or long-range dispersion forces. Here r²SCAN relaxes each crystal first and searches its magnetic orders. r²SCAN0 then relaxes it again on a coarser k-mesh, and its energy is corrected to the usual mesh by the change that r²SCAN shows between the two. In HSE06, where we tested it, that leaves an error of about 2 meV per atom in an insulator, and up to 20 in a metal. Where both functionals give a crystal no moments and a gap of over 0.15 eV, and r²SCAN shows that the coarser mesh displaces its structure, that is corrected in the same way."}, "notes": ["r²SCAN0 began from r²SCAN's result, and ran on a coarser k-mesh. Its energy is corrected to the usual mesh by the change that r²SCAN shows between the two, which in a metal leaves it uncertain by 5 to 20 meV per atom."], "values": {"volume_Å3_per_atom": 17.18, "density_g_per_cm3": 9.3, "formation_energy_eV_per_atom": -0.992, "band_gap_eV": 0.0, "magnetic_order": "none"}, "structure": {"cell": {"a": 3.251}, "sites": [["Zr", "1a", 0, 0, 0], ["Ru", "1b", 0.5, 0.5, 0.5]], "relaxed_in": "r²SCAN0", "starting_structure": "a measured one from the Crystallography Open Database", "before_relaxation": {"space_group": "Pm-3m", "cell": {"a": 3.25}, "sites": [["Zr", "1a", 0, 0, 0], ["Ru", "1b", 0.5, 0.5, 0.5]]}}, "measured": ["Measured at an unlisted temperature: a = 3.250 Å (Zeitschrift für Metallkunde 54, 455, 1963; COD 1539013). The relaxed volume is 0.1% larger."], "notes_on_the_results": {"notes": ["Relaxed ZrRu: space group Pm-3m, 2 atoms in the primitive cell, 17.18 Å³ per atom, 9.30 g/cm³", "Neighbours: Zr has 8 Ru at 2.82 Å and 6 Zr at 3.25 Å. Ru has 8 Zr at 2.82 Å and 6 Ru at 3.25 Å.", "Formation energy: −0.992 eV per atom, from ω-Zr (space group P6/mmm; r²SCAN0 puts this form 18 meV per atom lower than hcp Zr) and hcp Ru (space group P6_3/mmc).", "Magnetism: no moments. No lower state with moments came from a search in r²SCAN, or from a start with high spins in r²SCAN0.", "r²SCAN had relaxed the crystal to 17.31 Å³ per atom.", "Band gap (r²SCAN0): none, so it is a metal."]}, "run_times": {"this_calculation": ["r²SCAN single point, 6 runs (2 atoms): from 1 s (1,458 k-points, light settings) to 5 s (6,912 k-points) on 4 vCPUs (Intel Xeon), summing to 21 s.", "r²SCAN relaxation, 3 runs (2 atoms): from 16 s to 39 s (both of those: 2,916 k-points, spin-polarised, 5 steps) on 4 vCPUs, summing to 77 s.", "r²SCAN0 single point, 3 runs (2 atoms, 1,372 k-points): from 49 s to 2.6 min (spin-polarised) on 16 vCPUs, summing to 4.5 min.", "r²SCAN0 relaxation (2 atoms, 1,372 k-points, 4 steps): 74 s on 16 vCPUs (AMD EPYC).", "Together these used 98 vCPU-minutes."]}}